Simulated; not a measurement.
{"formula": "Au2Zn2Sn", "space_group": "I4/mmm", "property": "Mössbauer parameters", "of": {"nucleus": "119Sn"}, "method": {"name": "r²SCAN", "program": "dft", "known_error": "In our tests its isomer shifts missed 27 measured ones by 0.12 mm/s on average, and its splittings were typically a quarter off, and too large for tin(II)."}, "notes": ["The parameters are for atoms at rest. Velocities are for the γ ray of 23.87 keV. The splitting has the sign of eQVzz, for the excited level's tabulated quadrupole moment Q of −132 mb (Stone, IAEA, INDC(NDS)-0833, 2021).", "The isomer shift is against CaSnO₃ or SnO₂, from the density at the nucleus by a straight line that is fitted to the measured shifts of 27 sites. How well it ranks similar crystals hasn't been tested.", "Spin–orbit coupling is left out, which can move the gradients at and beside Au and Sn. In our tests it moved some heavy elements' by next to nothing, and Bi's in Bi₂Se₃ by over half."], "values": {"sites": {"Sn": {"isomer_shift_mm_per_s": 2.78, "quadrupole_splitting_mm_per_s": -0.22, "Vzz_1e21_V_per_m2": 2.68, "asymmetry": 0, "Vzz_axis": "along c"}}}, "structure": {"cell": {"a": 3.795, "c": 13.003}, "sites": [["Au", "4e", 0, 0, 0.3906], ["Zn", "4d", 0, 0.5, 0.25], ["Sn", "2a", 0, 0, 0]], "relaxed_in": "r²SCAN", "starting_structure": "a calculated one from the Alexandria database"}, "ground_state": {"method": "r²SCAN", "program": "dft", "energy_above_hull_meV_per_atom": 59, "magnetic_order": "none"}, "notes_on_the_results": {"notes": ["At Sn, a coarser mesh of k-points changes the quadrupole splitting by 0.03 mm/s.", "By Löwdin's projections, Sn's valence shell holds 1.84 s and 2.80 p electrons, of which the p orbital along the axis of Vzz holds 0.97 electrons, and the two across it 0.91 each on average. These counts move charge from anions to cations, so they compare only between sites with like neighbours, and to about 0.03 electron. In our tests an imbalance of under 0.2 electron followed the gradient poorly. In a few test crystals an s electron was worth about +3.6 mm/s of shift, and a p electron −0.4."]}, "run_times": {"this_property": ["r²SCAN single point with electric field gradients, 2 runs (5 atoms): 31 s (4,608 k-points) and 31 s (1,944 k-points) on 4 vCPUs.", "r²SCAN single point (5 atoms, 972 k-points): 13 s on 4 vCPUs (AMD EPYC).", "Together these used 5.0 vCPU-minutes."]}}